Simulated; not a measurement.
{"formula": "TiVZn", "space_group": "P2_1/m", "property": "plasma frequency and Fermi velocity", "method": {"name": "r²SCAN", "program": "The DFT code and BoltzTraP2 26.3.1", "known_error": "In our tests on 28 metals, its plasma frequencies missed the measured ones by 13% in the median and were mostly too high, most of all in the magnets Fe and FeSn, at 1.7 and 2.6 times the measured."}, "notes": ["BoltzTraP2 interpolated the bands from 6510 irreducible k-points. The sums over the Fermi surface are at 300 K, without spin–orbit coupling. The plasma frequency is Drude's, unscreened. All electrons are taken to have one mean free path λ, which isn't calculated. Correlations that make electrons heavier are left out.", "These are the figures of the magnetic order that is given, and can change much with that order.", "The remaining notes are on the crystal's structure and ground state.", "r²SCAN can give a metal moments that are too large, or that the real one lacks, and can choose the wrong order."], "structure": {"cell": {"a": 2.81, "b": 4.318, "c": 7.423, "beta": 94.25}, "sites": [["Ti", "2e", 0.0059, 0.25, 0.2462], ["V", "2e", 0.664, 0.25, 0.5688], ["Zn", "2e", 0.462, 0.25, 0.9084]], "relaxed_in": "r²SCAN", "starting_structure": "a calculated one from the Alexandria database"}, "values": {"plasma_frequency_eV": 1.46, "rms_fermi_velocity_1e5_m_per_s": 1.71, "resistivity_times_mean_free_path_1e-16_ohm_m2": 42.8, "lowest_plasma_frequency_eV": 1.16, "highest_plasma_frequency_eV": 1.77, "resistivity_times_mean_free_path_along_best_axis_1e-16_ohm_m2": 32.5, "resistivity_times_mean_free_path_along_worst_axis_1e-16_ohm_m2": 60.3}, "ground_state": {"method": "r²SCAN", "program": "dft", "energy_above_hull_meV_per_atom": 44, "magnetic_order": "antiferromagnetic"}, "notes_on_the_results": {"notes": ["The plasma frequency is 1.77 eV at 23° from a, 1.39 along b and 1.16 at 6° from [101], with a root mean square of 1.46. On their own k-mesh, these sums have 0.42 states per eV and atom at the Fermi level.", "The resistivity times λ is 32.5 × 10⁻¹⁶ Ω m² at 27° from a, 43.9 along b and 60.3 at 10° from [101], with a harmonic mean of 42.8."]}, "run_times": {"this_property": ["r²SCAN single point with band energies, 19 runs (12 atoms, 560 k-points, spin-polarised): from 27 s (bands at 124 k-points) to 60 s (bands at 814 k-points) on 16 vCPUs (AMD EPYC), summing to 15 min.", "BoltzTraP2, band interpolation and Boltzmann transport, 4 runs (12 atoms, 16 bands): from 6 s (124 irreducible k-points) to 30 s (2,288 irreducible k-points) on 4 vCPUs (AMD EPYC), summing to 50 s.", "BoltzTraP2, band interpolation and Boltzmann transport (12 atoms, 16 bands, 6,510 irreducible k-points): 2.1 min on 32 vCPUs (AMD EPYC).", "Together these used 5.1 vCPU-hours."]}}